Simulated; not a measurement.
{"formula": "Ca3BCNCl2", "space_group": "Pnma", "property": "electronic permittivity and Born charges", "method": {"name": "HSE06 perturbation theory, with the ions held, on the structure from r²SCAN", "program": "dft", "known_error": "In our tests of HSE06 on 19 crystals without moments, the electronic permittivity was typically 2% from the measured one, and at worst 35% too low."}, "notes": ["The indices and the reflectance, at normal incidence, hold well below the gap and above the vibrations, and the polarisability is by Clausius and Mossotti's relation. A single permittivity is a mean over directions, and the single index and the reflectance follow from the mean electronic permittivity. The principal indices are listed lowest first, and the birefringence is their spread.", "Tensors have x along a and y in the plane of a and b, and a Born tensor is that of the atom at its site's listed position, with a row for each direction of the field. An element's sites are numbered in the structure's order.", "The structure's stability wasn't tested in HSE06.", "The remaining notes are on the crystal's structure and ground state.", "The gap in r²SCAN is typically 20 to 30% too narrow, by our tests."], "values": {"electronic_permittivity": 3.82, "refractive_index": 1.95, "principal_refractive_indices": [1.889, 1.911, 2.061], "birefringence": 0.172, "reflectance_below_the_gap": 0.104, "electronic_polarisability_Å3_per_formula_unit": 17.2, "electronic_permittivity_tensor": [[3.57, 0, 0], [0, 3.65, 0], [0, 0, 4.25]], "born_charges_e": [{"site": "Ca1", "mean": 2.19, "tensor": [[2.28, 0, 0.16], [0, 2.4, 0], [0.11, 0, 1.89]]}, {"site": "Ca2", "mean": 2.27, "tensor": [[2.07, 0, 0.21], [0, 2.28, 0], [0.06, 0, 2.45]]}, {"site": "Ca3", "mean": 2.47, "tensor": [[2.28, 0, 0.17], [0, 2.37, 0], [-0.09, 0, 2.75]]}, {"site": "B", "mean": 0.81, "tensor": [[-0.09, 0, 1.09], [0, -0.6, 0], [1.39, 0, 3.11]]}, {"site": "C", "mean": -2.56, "tensor": [[-1.91, 0, -0.22], [0, -2.42, 0], [-0.36, 0, -3.35]]}, {"site": "N", "mean": -2.55, "tensor": [[-1.63, 0, -0.68], [0, -1.73, 0], [-0.84, 0, -4.29]]}, {"site": "Cl1", "mean": -1.3, "tensor": [[-1.42, 0, -0.04], [0, -1.33, 0], [0.04, 0, -1.15]]}, {"site": "Cl2", "mean": -1.32, "tensor": [[-1.59, 0, -0.15], [0, -0.97, 0], [-0.06, 0, -1.41]]}]}, "structure": {"cell": {"a": 13.956, "b": 3.83, "c": 11.129}, "sites": [["Ca", "4c", 0.0978, 0.25, 0.1421], ["Ca", "4c", 0.3087, 0.25, 0.2968], ["Ca", "4c", 0.3647, 0.25, 0.9303], ["B", "4c", 0.2577, 0.25, 0.5971], ["C", "4c", 0.2981, 0.25, 0.7166], ["N", "4c", 0.2258, 0.25, 0.4824], ["Cl", "4c", 0.0593, 0.25, 0.8951], ["Cl", "4c", 0.4864, 0.25, 0.1403]], "relaxed_in": "r²SCAN", "starting_structure": "a calculated one from the Materials Project"}, "ground_state": {"method": "r²SCAN", "program": "dft", "energy_above_hull_meV_per_atom": 0, "magnetic_order": "none"}, "run_times": {"this_property": ["HSE06 single point (32 atoms, 8 k-points): 2.3 min on 16 vCPUs (AMD EPYC).", "HSE06 DFPT permittivity and Born charges with their ground state (32 atoms, 8 k-points): 24 min on 16 vCPUs (Intel Xeon).", "Together these used 7.1 vCPU-hours."]}}